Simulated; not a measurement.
{"formula": "MgSiN2", "space_group": "Pna2_1", "property": "point defect", "of": {"defect": "interstitial N"}, "method": {"name": "r²SCAN supercell at one k-point, searched from several starting structures in PBEsol, relaxed in VASP, given its energies by single points in our DFT code, corrected for its size, and set against HSE06's band edges", "program": "VASP 6.6.1 for the supercells' structures, with our DFT code for their energies, our DFT code for the band edges and the permittivity, and pydefect 0.10.1 for the correction", "known_error": "This sort of defect wasn't checked systematically, but donors' levels deeper than 0.1 eV were 0.4 eV from measured ones on average, and anion vacancies' 0.6 eV; formation energies were 0.5 eV off for Schottky and Frenkel pairs, nearly all in halides, and a like calculation of neutral oxygen vacancies was 0.8 eV off. All those tests but the oxygen vacancies' had VASP's energies for the supercells, and not our DFT code's. The cells weren't relaxed again in our DFT code, which would usually change the energies only slightly. A capture's relaxation and emission peak are more sensitive to that."}, "notes": ["Charges from +3 to −3 were calculated, in a supercell of 64 atoms whose images lie 9.7 Å apart. There, at one mean-value k-point, away from Γ, VASP relaxed 24 defect structures with PBEsol, and then, with r²SCAN, the best at each charge that the defect held. A relaxation stops, often at its first step in the second functional, once it is predicted to gain under 4 meV more in the first or 8 meV in the second, and that gain is counted. One that runs out of steps may have up to 50 meV left. The size correction (after Kumagai and Oba) uses a static permittivity of 7.5 to 9.3 by axis.", "N₂ is taken as no richer than at 1000 K and 1 bar, and all else is at 0 K.", "The remaining notes are on the crystal's structure and ground state.", "The gap in r²SCAN is typically 20 to 30% too narrow, by our tests."], "caution": "Some of these results are doubtful; see the notes after them.", "structure": {"cell": {"a": 5.271, "b": 6.454, "c": 4.985}, "sites": [["Mg", "4a", 0.0846, 0.1228, 0], ["Si", "4a", 0.0701, 0.6255, 0.0124], ["N", "4a", 0.0484, 0.5953, 0.3594], ["N", "4a", 0.1094, 0.1557, 0.423]], "relaxed_in": "r²SCAN", "starting_structure": "a calculated one from the Materials Project"}, "values": {"host_band_gap_eV": 5.53, "stable_charges": [2, 1, 0, -1, -3], "further_charges_may_be_stable": true, "transition_levels": [{"charges": "+2/+1", "above_valence_band_eV": 0.93, "below_conduction_band_eV": 4.6}, {"charges": "+1/0", "above_valence_band_eV": null, "below_conduction_band_eV": null}, {"charges": "0/-1", "above_valence_band_eV": null, "below_conduction_band_eV": null}, {"charges": "-1/-3", "above_valence_band_eV": 5.1, "below_conduction_band_eV": 0.43}], "formation_energy_with_fermi_level_at_valence_band_top_eV": {"+2": 3.05, "+1": 3.98, "0": null, "-1": 8.08, "-2": 13.88, "-3": 18.28}, "formation_energy_with_fermi_level_in_mid_gap_eV": 5.32, "growth_for_these_energies": {"favours_the_defect": "most", "chemical_potentials_from_elements_at_0_K_eV": {"N": -1.03}, "in_equilibrium_with": ["N₂ gas at 1000 K and 1 bar"]}, "opposite_growth": {"chemical_potentials_from_elements_at_0_K_eV": {"N": -2.58}, "in_equilibrium_with": ["elemental Si", "solid Mg₂Si from the Materials Project"], "adds_to_formation_energy_eV": 1.56}, "unpaired_electrons": {"+2": 1, "+1": 0, "0": null, "-1": 0, "-3": 0}}, "ground_state": {"method": "r²SCAN", "program": "our DFT code", "energy_above_hull_meV_per_atom": 0, "magnetic_order": "none"}, "notes_on_the_results": {"notes": ["Aligned by the mean electrostatic potential, HSE06's valence-band top lies 0.67 eV below r²SCAN's, and its conduction-band bottom 0.09 eV above r²SCAN's, whose gap is 4.78 eV with the supercell's settings. Unless it is said below, a deep level stays put while those edges move, so its depth changes by that edge's shift.", "The formation energies and levels are from single points in our DFT code with r²SCAN, at the same k-point, on the structures that VASP relaxed: the perfect cell's and the defect's at charges of +3, +2, +1, 0, −1, −2 and −3. The elements' energies are our DFT code's too, as the chemical potentials are. The structures, the spins, the orbitals that decide which states count and the relaxation that follows a capture are VASP's. So are r²SCAN's own gap and band edges above.", "The level (−1/−3) takes more than one electron at once (negative U), and there the charge −2 lies 0.70 eV higher.", "At a charge of −3, it has 2 Si at 1.75 Å and 2 Mg at 1.87 to 1.95 Å, and one N atom has moved 1.1 Å away from it. At a charge of −1, it has 1 N at 1.50 Å and 1 Si at 1.68 Å. At a charge of 0, with one unpaired electron and 79% of the atoms' spin on two N, it has 1 N at 1.39 Å. At a charge of +1, it has 1 N at 1.26 Å. At a charge of +2, with one unpaired electron and 63% of the atoms' spin on one N, it has 1 N at 1.22 Å.", "From its element at 0 K, whatever else that would form, it costs 1.03 eV less.", "This method gives each carrier all of its band edge's move from r²SCAN to HSE06, or none of it, though a carrier may really take a part. Carriers that several atoms near the defect share are given none, which may leave the calculated state too low at a charge of +3, +2 and +1. So the energy at a charge of +3 turns on that, and isn't settled.", "These numbers aren't settled, and are only for information. With the Fermi level at the valence-band top, the formation energy came out at 3.25 eV at a charge of +3.", "The size correction reaches 2.0 eV, so the energy at a charge of −3 is less sure. Each charge's spin was chosen in PBEsol, at a k-point that splits degenerate levels, so a higher one may be the true one. Only its likeliest places were calculated, so a lower one may have been missed. Only the nearest neighbours are listed, so longer bonds may be left out. HSE06 often makes so wide a gap too narrow, by a few tenths of an eV or, in the widest, by over 2 eV, so levels may lie further from one edge or both than is given, and one just inside the true gap may be missed. The edges' error also passes into the formation energies of charged states, and of those with a shallow or localised carrier.", "At some charges this defect may be lower with a carrier that traps itself beside it, since such a trap wasn't sought at every charge. So the values that this is likeliest to change aren't given, and the others are for the structures that were found.", "The remaining notes are on the crystal's structure and ground state.", "Learned potentials relaxed some other structures of this formula and put them higher, and DFT didn't calculate them, so one may still be lower."]}, "run_times": {"this_property": ["Our DFT code, r²SCAN single point, 9 runs: from 8 s (16 atoms, 72 k-points) to 60 s (65 atoms, 1 k-point, spin-polarised, charged cell) on 4 vCPUs (Intel Xeon), summing to 5.0 min.", "Our DFT code, HSE06 single point with band energies (16 atoms, 36 k-points, bands at 1 k-point): 19 s on 16 vCPUs (AMD EPYC).", "Our DFT code, r²SCAN single point with band energies (16 atoms, 108 k-points, bands at 4 k-points): 9 s on 4 vCPUs (AMD EPYC).", "Our DFT code, r²SCAN DFPT Γ-point phonons, permittivity and Born charges with their ground state (16 atoms, 72 k-points, 288-point k-mesh for the field's response in a reduced basis): 4.5 min on 16 vCPUs (AMD EPYC).", "pydefect, finite-size charge corrections, 30 runs: 1 to 4 s each on 4 vCPUs, summing to 61 s.", "Its runs, timed or not, include those on the perfect crystal, and any on an element, but not those behind its hull of competing phases."]}}